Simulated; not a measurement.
{"material": "amorphous Ba₀.₇Ta₀.₃O₁.₄₅ on 4H-SiC", "family": "amorphous insulators on GaN and silicon carbide", "design": {"channel": "4H-SiC", "host": "Ba", "guest": "Ta", "share": 0.3, "nitrogen": 0}, "what": "one cell of amorphous Ba₀.₇Ta₀.₃O₁.₄₅", "formula": "Ba28Ta12O58", "method": "Quenched from the melt with the learned potential PET-MAD, which also gave the vibrations, and relaxed with its cell in r²SCAN (our DFT code). The gap with vibrations is from one snapshot, so its difference from the gap at rest is noisy. A gap is at Γ. It passes over one filled level for every 20 anions, and up to as many empty ones that are spread over fewer than ten atoms. Our DFT code is version 0.2.0, and VASP is version 6.6.1, in our patched build r10. PET-MAD gives forces in two ways, as the gradient of its energy and by a quicker direct prediction, which needn't agree with it. This cell was quenched with the gradient, and the glasses in the method's own check against measurements with the direct forces. The optical permittivity is from r²SCAN in VASP.", "check_against_measurements": {"summary": "Barriers for holes were compared with 18 photoemission values from three groups, mostly of simple oxides on GaN. A change of insulator within one group's values was 0.63 eV off, against 1.03 eV for predicting no change, but among the metal oxides alone it was hardly better than predicting no change. Barriers for electrons failed the same check (1.6 eV off, no better than no change), and oxynitrides, the interface's own dipole and the other properties are unchecked.", "properties": {"barrier for holes": {"bar": "missed, with an error in a change of 0.63 eV, where 0.5 was allowed and predicting no change gives 1.03", "least_change_taken_as_resolved": "0.65 eV"}}, "failed": {"barrier for electrons": "an error in a change of 1.63 eV, against a bar of 0.50 and 1.60 for predicting no change"}}, "known_limit": "Against 12 measured cases on GaN and SiC, ten of this method's conduction edges were within about 0.8 eV, as often high as low. MgO's was about 3 eV too low, and that of an oxide of Al and Ti 1.5 eV too high. So a change in the barrier for electrons between insulators was no better than predicting none.", "caveats": ["By our own rule, a cell is partly crystallised if its cations' strongest Bragg peak is over half a perfect crystal's. Glassy ones have 0.15 to 0.4 of it, and some lie between.", "The hybrid's gaps of these glasses can miss those of real films by about 2 eV either way. Silica's is 9.9 eV against a measured 8.9 (Afanas'ev and Stesmans, 2000), and MgO's barriers on GaN are 2.3 eV for holes and 0.1 for electrons, against a measured 1.2 and 2.8 (Supardan and colleagues, 2019)."], "quench_ps": 13.8, "partly_crystallised": false, "density_g_cm3": 5.864, "optical_permittivity_zz": 3.317, "gap_ev": {"r2scan": 3.164, "hse06": 4.082, "dielectric_dependent_pbe0": 5.235, "dielectric_dependent_pbe0_with_vibrations": 4.986}, "cations": {"Ba": {"anions_around": 6.214, "median_bond_angstrom": 2.748}, "Ta": {"anions_around": 4.833, "median_bond_angstrom": 1.888}}, "largest_force_left_ev_angstrom": 0.02, "structure_from_learned_potential": {"lattice_angstrom": [[12.643, 0.0, 0.0], [0.0, 12.643, 0.0], [0.0, 0.0, 12.643]], "sites_fractional": [["Ba", 0.8168, 0.7708, 0.9773], ["Ba", 0.6016, 0.9321, 0.8001], ["Ba", 0.6452, 0.9631, 0.5006], ["Ta", 0.8908, 0.0266, 0.9002], ["Ba", 0.1595, 0.6524, 0.4675], ["O", 0.2835, 0.0878, 0.2933], ["O", 0.461, 0.9257, 0.3074], ["Ba", 0.08, 0.8395, 0.1372], ["O", 0.8607, 0.789, 0.223], ["O", 0.2487, 0.8599, 0.3305], ["O", 0.7667, 0.62, 0.1105], ["O", 0.9926, 0.6315, 0.331], ["O", 0.3164, 0.4852, 0.1565], ["Ba", 0.1524, 0.1276, 0.7042], ["O", 0.8287, 0.9258, 0.815], ["O", 0.7934, 0.1364, 0.9184], ["O", 0.4693, 0.075, 0.1504], ["O", 0.6755, 0.4017, 0.993], ["Ta", 0.4133, 0.5452, 0.2509], ["O", 0.6787, 0.4449, 0.4267], ["Ta", 0.4372, 0.23, 0.7877], ["O", 0.0822, 0.4564, 0.4876], ["Ba", 0.3801, 0.5699, 0.715], ["O", 0.541, 0.6059, 0.3573], ["Ba", 0.671, 0.4605, 0.2053], ["O", 0.0908, 0.5057, 0.954], ["Ba", 0.1007, 0.9444, 0.4519], ["Ba", 0.1165, 0.4946, 0.1836], ["O", 0.497, 0.104, 0.8513], ["O", 0.9897, 0.649, 0.105], ["O", 0.3187, 0.6238, 0.3337], ["O", 0.0039, 0.1039, 0.566], ["O", 0.0343, 0.7823, 0.554], ["Ta", 0.8796, 0.1198, 0.4922], ["O", 0.8942, 0.473, 0.2079], ["Ba", 0.6147, 0.1722, 0.0116], ["Ba", 0.7732, 0.2552, 0.7502], ["Ta", 0.3253, 0.9531, 0.2489], ["O", 0.7626, 0.1456, 0.5772], ["O", 0.9218, 0.9544, 0.0248], ["Ba", 0.323, 0.9984, 0.9314], ["O", 0.4143, 0.8544, 0.808], ["O", 0.1278, 0.7615, 0.9442], ["O", 0.8512, 0.9868, 0.4367], ["Ba", 0.4596, 0.7139, 0.9772], ["Ba", 0.5056, 0.3785, 0.4958], ["Ba", 0.7126, 0.5938, 0.7406], ["Ba", 0.9741, 0.5286, 0.6848], ["O", 0.2579, 0.9771, 0.577], ["O", 0.1398, 0.63, 0.7507], ["Ba", 0.642, 0.7523, 0.2286], ["O", 0.3022, 0.1938, 0.8395], ["O", 0.6234, 0.8205, 0.9521], ["O", 0.4637, 0.4112, 0.2992], ["O", 0.4654, 0.3451, 0.0228], ["O", 0.6656, 0.9473, 0.2926], ["Ba", 0.3641, 0.271, 0.1945], ["Ba", 0.8783, 0.4919, 0.973], ["Ta", 0.8876, 0.6342, 0.2128], ["O", 0.4122, 0.3806, 0.8165], ["O", 0.543, 0.5511, 0.8696], ["O", 0.1395, 0.3436, 0.6821], ["O", 0.5007, 0.614, 0.1509], ["O", 0.6522, 0.7557, 0.4684], ["Ba", 0.4358, 0.7594, 0.4442], ["Ta", 0.6628, 0.5949, 0.4637], ["Ba", 0.0334, 0.8256, 0.7489], ["Ta", 0.1563, 0.6268, 0.8959], ["O", 0.0112, 0.0705, 0.8333], ["O", 0.5875, 0.2933, 0.8264], ["O", 0.0433, 0.0009, 0.2628], ["O", 0.8919, 0.656, 0.8259], ["O", 0.3083, 0.4603, 0.5558], ["O", 0.8283, 0.4327, 0.7728], ["O", 0.2899, 0.9116, 0.1119], ["O", 0.7937, 0.5943, 0.5497], ["O", 0.4661, 0.9318, 0.6088], ["Ba", 0.0976, 0.1882, 0.2855], ["Ba", 0.3716, 0.105, 0.4901], ["Ba", 0.2509, 0.3704, 0.9559], ["Ta", 0.3342, 0.8837, 0.6769], ["O", 0.5458, 0.1274, 0.3865], ["O", 0.5666, 0.5655, 0.5798], ["O", 0.2224, 0.9332, 0.7714], ["O", 0.314, 0.7505, 0.6157], ["O", 0.7657, 0.6151, 0.3307], ["O", 0.216, 0.25, 0.4741], ["Ba", 0.8839, 0.4391, 0.4067], ["Ba", 0.8514, 0.007, 0.2197], ["O", 0.4399, 0.222, 0.6432], ["Ba", 0.8689, 0.7673, 0.4439], ["Ta", 0.5727, 0.0589, 0.2599], ["Ta", 0.548, 0.4104, 0.9185], ["Ta", 0.1887, 0.3741, 0.549], ["O", 0.6772, 0.1402, 0.1956], ["O", 0.1751, 0.3009, 0.1402], ["O", 0.2976, 0.5919, 0.909], ["O", 0.903, 0.2193, 0.3866]]}, "structure_after_r2scan": {"lattice_angstrom": [[12.745, 0.39, 0.105], [0.39, 12.297, -0.227], [0.105, -0.227, 12.565]], "sites_fractional": [["Ba", 0.8225, 0.769, 0.9776], ["Ba", 0.5982, 0.9039, 0.7862], ["Ba", 0.631, 0.999, 0.5095], ["Ta", 0.8844, 0.0514, 0.9263], ["Ba", 0.1594, 0.6551, 0.4691], ["O", 0.2784, 0.0936, 0.2862], ["O", 0.4605, 0.9302, 0.3074], ["Ba", 0.0889, 0.8353, 0.131], ["O", 0.8563, 0.7937, 0.2287], ["O", 0.2499, 0.8639, 0.3328], ["O", 0.7733, 0.6139, 0.1119], ["O", 0.998, 0.6307, 0.3277], ["O", 0.3076, 0.4894, 0.2065], ["Ba", 0.1271, 0.1225, 0.7076], ["O", 0.7533, 0.0015, 0.8979], ["O", 0.8537, 0.1966, 0.9674], ["O", 0.4777, 0.0683, 0.1367], ["O", 0.6558, 0.3897, 0.0005], ["Ta", 0.4221, 0.5488, 0.2759], ["O", 0.7008, 0.4431, 0.4272], ["Ta", 0.4624, 0.2022, 0.7647], ["O", 0.0883, 0.4612, 0.5111], ["Ba", 0.3858, 0.552, 0.695], ["O", 0.5596, 0.6067, 0.3589], ["Ba", 0.6815, 0.4514, 0.2171], ["O", 0.0799, 0.5003, 0.9274], ["Ba", 0.0957, 0.9684, 0.447], ["Ba", 0.1195, 0.4887, 0.1494], ["O", 0.5064, 0.0886, 0.8569], ["O", 0.9899, 0.653, 0.1007], ["O", 0.345, 0.6175, 0.3901], ["O", 0.948, 0.1802, 0.5955], ["O", 0.0382, 0.809, 0.542], ["Ta", 0.8588, 0.1555, 0.4851], ["O", 0.9145, 0.4661, 0.2025], ["Ba", 0.6307, 0.1607, 0.0044], ["Ba", 0.7969, 0.25, 0.7472], ["Ta", 0.3254, 0.9505, 0.2481], ["O", 0.7266, 0.1987, 0.5406], ["O", 0.9376, 0.9602, 0.0298], ["Ba", 0.3319, 0.0155, 0.942], ["O", 0.4098, 0.8581, 0.8174], ["O", 0.1231, 0.7546, 0.9347], ["O", 0.8522, 0.0066, 0.4549], ["Ba", 0.4507, 0.7039, 0.9745], ["Ba", 0.5493, 0.3423, 0.4874], ["Ba", 0.7002, 0.6071, 0.7587], ["Ba", 0.9626, 0.5308, 0.6958], ["O", 0.2443, 0.9807, 0.587], ["O", 0.1417, 0.6225, 0.7323], ["Ba", 0.6398, 0.7514, 0.2387], ["O", 0.3199, 0.1709, 0.7813], ["O", 0.6312, 0.761, 0.9083], ["O", 0.4911, 0.4081, 0.2923], ["O", 0.4445, 0.3341, 0.9988], ["O", 0.6637, 0.9564, 0.3022], ["Ba", 0.3691, 0.2801, 0.1835], ["Ba", 0.868, 0.4407, 0.9912], ["Ta", 0.8918, 0.6356, 0.2125], ["O", 0.4268, 0.3579, 0.7862], ["O", 0.5298, 0.5355, 0.859], ["O", 0.1421, 0.3435, 0.7078], ["O", 0.4764, 0.6326, 0.167], ["O", 0.6553, 0.763, 0.4815], ["Ba", 0.4452, 0.7725, 0.461], ["Ta", 0.6723, 0.5966, 0.4732], ["Ba", 0.0377, 0.8312, 0.7447], ["Ta", 0.1545, 0.6165, 0.8785], ["O", 0.9627, 0.0436, 0.8013], ["O", 0.6036, 0.2707, 0.8206], ["O", 0.0451, 0.0047, 0.2534], ["O", 0.8875, 0.7006, 0.7984], ["O", 0.3208, 0.3959, 0.5581], ["O", 0.8234, 0.4354, 0.7938], ["O", 0.2994, 0.9012, 0.1095], ["O", 0.8012, 0.5956, 0.5552], ["O", 0.4534, 0.9331, 0.6161], ["Ba", 0.092, 0.1914, 0.2491], ["Ba", 0.3547, 0.1099, 0.4973], ["Ba", 0.2466, 0.3481, 0.9047], ["Ta", 0.326, 0.8902, 0.6895], ["O", 0.5214, 0.1464, 0.3789], ["O", 0.5741, 0.5692, 0.5845], ["O", 0.2159, 0.9468, 0.7891], ["O", 0.311, 0.7524, 0.6289], ["O", 0.7766, 0.617, 0.3338], ["O", 0.1738, 0.2209, 0.501], ["Ba", 0.9059, 0.4483, 0.4057], ["Ba", 0.8492, 0.0114, 0.2299], ["O", 0.504, 0.1708, 0.6255], ["Ba", 0.8659, 0.7761, 0.4519], ["Ta", 0.5667, 0.0658, 0.2569], ["Ta", 0.5417, 0.3936, 0.9078], ["Ta", 0.1829, 0.3575, 0.5676], ["O", 0.6698, 0.1491, 0.2013], ["O", 0.1878, 0.2883, 0.0966], ["O", 0.2941, 0.5712, 0.8978], ["O", 0.9025, 0.2218, 0.363]]}, "run_times": ["r²SCAN and HSE06 on the channel's crystal in our DFT code (8 atoms): 8 s on 16 vCPUs (Intel Xeon).", "melt and quench of the insulator on the channel with PET-MAD, 10 runs (263 atoms): 556 to 2,105 s each on 16 vCPUs (AMD EPYC, Intel Xeon).", "r²SCAN relaxation of the stack in our DFT code, 10 runs (359 atoms): 225 to 705 s each on 16 vCPUs (Intel Xeon).", "melt, quench and vibrations of the glass with PET-MAD, on its energy's gradient, 6 runs (98 atoms): 1,800 to 1,839 s each on 4 vCPUs (Intel Xeon).", "r²SCAN relaxation of the glass in our DFT code, 6 runs (98 atoms): 556 to 1,153 s each on 16 vCPUs (AMD EPYC, Intel Xeon).", "levels of the glass in our DFT code, once with HSE06 and twice with dielectric-dependent PBE0, 6 runs (98 atoms): 364 to 1,036 s each on 16 vCPUs (AMD EPYC, Intel Xeon)."]}